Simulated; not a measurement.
{"material": "amorphous SiO₂/largely crystalline HfO₂ with an oxide layer of 75% Y and 25% W", "family": "dipole layers between amorphous silica and largely crystalline hafnia", "design": {"dopant": "Y", "codopant": "W", "share": 25}, "added_cations_1e14_per_cm2": {"W": 1.81, "Y": 5.44}, "method": "Learned potentials made this structure. NEP89 quenched the two films, and PET-MAD relaxed them, and then, with every mass set to 25 u, melted the middle of the stack at 5000 K, held it at 3200 K for 4.5 ps, cooled it to 1400 K in 9 ps and then to 100 K, and relaxed it. r²SCAN at 500 eV (PAW, Γ point, dipole correction) then relaxed it for up to 12 steps, towards 0.12 eV/Å. Atoms tagged 0 stayed where the potentials put them, and those tagged 2 moved as one body. The undoped stacks' and crystalline oxides' values were calculated beforehand in the DFT code, with the same PAW files. A threshold shift is the vacuum step of a blank, which is the same stack with a layer of HfO₂, less this stack's.", "check_against_measurements": "This method missed its check: for six elements, differences between mean shifts were 0.32 V off, where 0.25 was allowed and predicting no change gives 0.44. That supports a large change's direction, and not its size. The other quantities are unchecked. No measured shift was compared for W. Measured with Y alone, in other stacks: −0.14 V for 0.1 nm of its oxide, and −0.22 V for 0.7 nm (Zheng et al., IEEE Transactions on Electron Devices, 2022).", "limits": "There is no silicon channel, gate metal or fixed charge, and the layer was put at the interface by hand. The potentials have no explicit long-range electrostatics. PET-MAD's energies favour large dipoles more than r²SCAN's do, so it probably exaggerates differences between layers. The slab's free faces can set its gap. The melt's height is fixed by an assumed volume for each oxide, which the added thickness mostly repeats.", "note": "This is one small glass. Its step scatters from glass to glass by 0.6 to 1.2 V, depending on the layer, so only the mean of many is a prediction. A state's shares are as the DFT code divides it among the atoms, and another division would give other shares.", "zero_of_the_shifts": "The blank only adds HfO₂ to HfO₂, which should shift nothing, yet its vacuum step lies 0.26 ± 0.05 V from that of the stack with no layer, for an unknown cause. So the zero of these shifts is unsure by about that much, and those from the blank were mostly more negative than the measured ones.", "threshold_shift_of_all_cells_V": {"mean": -0.401, "standard_error": 0.072, "cells": 128, "mean_from_the_stack_with_no_layer": -0.137}, "r2SCAN": {"vacuum_step_hafnia_less_silica_eV": -2.097, "slab_gap_eV": 2.754, "highest_filled_state_shares": {"Si": 0.04, "O": 0.96, "Hf": 0.0, "Y": 0.0, "W": 0.0}, "lowest_empty_state_shares": {"Si": 0.0, "O": 0.42, "Hf": 0.05, "Y": 0.01, "W": 0.52}, "threshold_shift_V": 0.313, "largest_force_left_eV_per_angstrom": 0.087, "dopants": {"W": {"effective_coordination_number": 4.21, "oxygen_bond_angstrom": 1.817, "share_of_its_oxygens_on_Si": 0.11, "share_of_its_oxygens_on_Hf": 0.67}, "Y": {"effective_coordination_number": 5.2, "oxygen_bond_angstrom": 2.273, "share_of_its_oxygens_on_Si": 0.48, "share_of_its_oxygens_on_Hf": 0.59}}, "Si_O_Si_bridges": 41, "oxygens_on_one_Si": 15, "O_O_bonds": 0}, "structure_from_the_learned_potentials": {"cell_angstrom": [10.5, 10.5, 30.0], "elements": "Si Si Si O O Si O Si O O O O O Si O Si O Si O O O Si O O Si O O O O O Si Si Si O Si Si O Si O O O O Si O Si O O O O O Si Si O O O Si Si O O O Si O O Si O O O O O O O O O O Hf O Hf Hf Hf O O Hf O O O O O O Hf Hf O Hf Hf O O Hf Hf O O Hf Hf Hf O O O Hf O Hf O Hf Hf O O O O O Hf O O Hf O O O O O O O O O O Hf O O O O O Hf O O Hf O O O Hf O O O O O O O O O O O Y Y Y Y O W W Y Y O O O", "tags": "01111111100001010101110111110010001100111110011111000000000100001001011121112222112112211221212212122121211122121112112211112121121122212122222111111111111111111111111", "positions_angstrom": [[6.223, 4.49, 6.767], [5.389, 4.564, 9.484], [8.832, 2.183, 10.916], [2.666, 1.41, 16.187], [2.17, 8.126, 14.138], [2.537, 5.514, 9.984], [1.15, 4.911, 9.378], [0.688, 7.889, 13.385], [0.631, 6.247, 13.493], [4.187, 0.811, 6.116], [7.568, 8.087, 6.218], [6.368, 3.982, 8.295], [7.666, 4.291, 6.019], [6.464, 9.01, 11.853], [9.73, 7.758, 7.699], [6.153, 3.41, 12.092], [4.166, 2.169, 8.31], [7.554, 4.135, 14.306], [9.373, 4.705, 7.953], [6.823, 4.657, 12.959], [2.131, 3.753, 14.25], [3.782, 0.032, 11.944], [4.89, 8.663, 6.571], [2.392, 7.152, 10.026], [7.026, 1.575, 15.829], [6.248, 5.757, 10.141], [6.972, 10.348, 11.035], [4.97, 2.962, 13.126], [3.679, 10.112, 8.41], [10.27, 10.38, 7.427], [7.473, 0.139, 9.515], [9.988, 9.17, 8.44], [6.169, 7.696, 7.027], [6.127, 0.39, 8.592], [6.404, 7.331, 10.163], [5.26, 5.425, 15.677], [9.416, 6.224, 5.669], [9.2, 7.764, 6.164], [9.694, 3.451, 10.348], [4.484, 3.979, 15.877], [7.748, 0.146, 15.421], [0.654, 8.28, 11.796], [1.688, 8.531, 10.481], [8.571, 9.499, 9.118], [10.389, 3.931, 8.966], [7.569, 7.858, 11.144], [8.298, 1.52, 9.533], [5.35, 3.529, 10.712], [5.255, 8.149, 11.014], [7.496, 2.568, 11.785], [9.216, 4.729, 6.323], [3.746, 9.859, 6.79], [6.428, 7.874, 8.65], [5.076, 3.48, 6.161], [2.205, 9.547, 6.249], [0.645, 10.102, 6.093], [0.906, 2.618, 6.424], [0.977, 9.071, 9.061], [0.717, 1.18, 5.621], [3.878, 5.078, 9.096], [3.995, 2.358, 6.69], [5.842, 6.102, 6.729], [2.51, 2.918, 6.298], [4.596, 0.791, 9.073], [4.374, 0.884, 10.672], [0.59, 2.769, 8.044], [10.373, 3.712, 5.747], [2.707, 9.559, 11.21], [10.183, 8.895, 5.398], [2.825, 5.068, 11.493], [5.047, 9.806, 12.754], [10.076, 8.664, 14.289], [9.704, 4.622, 22.78], [2.658, 0.133, 18.814], [0.915, 4.312, 19.342], [2.612, 5.417, 18.932], [0.954, 0.487, 23.073], [6.203, 8.396, 24.169], [2.699, 3.149, 24.172], [6.203, 9.869, 22.78], [7.599, 3.399, 20.661], [9.276, 2.325, 20.62], [6.203, 1.897, 22.587], [0.823, 0.492, 20.685], [4.357, 0.864, 20.955], [4.451, 1.852, 24.545], [0.953, 1.857, 24.545], [7.626, 2.344, 17.074], [6.364, 5.186, 20.41], [9.703, 3.151, 24.172], [2.704, 9.872, 22.786], [9.806, 7.025, 20.321], [6.2, 3.148, 24.171], [9.604, 6.112, 16.246], [0.953, 7.105, 24.545], [9.706, 8.4, 24.174], [4.225, 0.41, 17.56], [2.704, 1.9, 22.586], [1.241, 8.189, 20.244], [4.453, 0.485, 23.071], [4.451, 5.734, 23.065], [6.034, 1.89, 20.415], [6.206, 7.146, 22.583], [4.532, 6.034, 20.946], [7.949, 1.853, 24.543], [0.806, 9.663, 19.039], [5.394, 1.048, 15.792], [2.476, 1.667, 20.399], [7.954, 7.102, 24.538], [0.952, 5.739, 23.069], [2.526, 7.835, 16.112], [0.949, 4.299, 24.598], [2.355, 2.838, 18.734], [0.898, 3.063, 20.869], [6.49, 4.709, 18.508], [4.452, 4.294, 24.593], [0.34, 5.026, 15.105], [0.966, 5.796, 20.911], [9.709, 1.902, 22.588], [2.704, 8.398, 24.172], [5.639, 9.735, 18.409], [4.971, 3.58, 20.397], [0.065, 1.16, 15.009], [7.917, 0.85, 20.8], [7.951, 4.295, 24.594], [9.741, 3.138, 18.88], [9.706, 9.872, 22.785], [8.135, 6.027, 20.963], [6.427, 7.198, 19.309], [6.202, 4.619, 22.78], [2.815, 6.837, 20.32], [2.02, 5.983, 15.866], [4.454, 7.1, 24.538], [2.702, 7.149, 22.585], [9.714, 7.151, 22.586], [9.513, 8.565, 18.92], [7.952, 5.734, 23.067], [1.047, 8.675, 17.1], [2.7, 4.622, 22.783], [7.953, 0.484, 23.072], [4.455, 9.542, 24.597], [7.952, 9.544, 24.597], [0.955, 9.548, 24.602], [3.611, 2.435, 14.382], [7.194, 2.548, 14.527], [9.14, 4.212, 14.421], [4.164, 9.052, 16.361], [4.895, 6.255, 17.066], [4.732, 6.393, 14.509], [3.78, 7.834, 18.766], [5.108, 1.878, 18.488], [9.636, 1.181, 11.875], [0.118, 0.749, 17.722], [3.138, 0.941, 13.145], [6.883, 5.02, 15.563], [5.889, 9.376, 14.893], [9.274, 8.141, 16.645], [2.931, 5.71, 13.425], [9.004, 10.484, 13.486], [6.851, 8.091, 16.637], [5.525, 7.935, 18.03], [0.852, 1.725, 16.444], [8.399, 4.346, 17.554], [4.275, 4.027, 18.221], [0.423, 3.478, 16.595], [7.296, 9.065, 13.303], [9.908, 5.708, 18.865]]}, "structure_after_r2SCAN": {"cell_angstrom": [10.5, 10.5, 30.0], "elements": "Si Si Si O O Si O Si O O O O O Si O Si O Si O O O Si O O Si O O O O O Si Si Si O Si Si O Si O O O O Si O Si O O O O O Si Si O O O Si Si O O O Si O O Si O O O O O O O O O O Hf O Hf Hf Hf O O Hf O O O O O O Hf Hf O Hf Hf O O Hf Hf O O Hf Hf Hf O O O Hf O Hf O Hf Hf O O O O O Hf O O Hf O O O O O O O O O O Hf O O O O O Hf O O Hf O O O Hf O O O O O O O O O O O Y Y Y Y O W W Y Y O O O", "tags": "01111111100001010101110111110010001100111110011111000000000100001001011121112222112112211221212212122121211122121112112211112121121122212122222111111111111111111111111", "positions_angstrom": [[6.223, 4.49, 6.767], [5.332, 4.541, 9.425], [8.812, 2.204, 10.869], [2.51, 1.38, 15.955], [2.153, 8.056, 14.162], [2.537, 5.487, 9.942], [1.141, 4.902, 9.374], [0.715, 7.885, 13.35], [0.632, 6.24, 13.302], [4.187, 0.811, 6.116], [7.568, 8.087, 6.218], [6.368, 3.982, 8.295], [7.666, 4.291, 6.019], [6.487, 8.914, 11.787], [9.73, 7.758, 7.699], [6.063, 3.346, 11.958], [4.166, 2.169, 8.31], [7.446, 4.232, 14.08], [9.373, 4.705, 7.953], [6.598, 4.68, 12.78], [2.033, 3.686, 14.049], [3.773, -0.004, 11.879], [4.89, 8.663, 6.571], [2.356, 7.116, 10.046], [6.85, 1.607, 15.606], [6.189, 5.702, 10.134], [7.051, 10.303, 11.061], [4.911, 2.805, 12.96], [3.679, 10.112, 8.41], [10.27, 10.38, 7.427], [7.478, 0.137, 9.503], [9.988, 9.17, 8.44], [6.169, 7.696, 7.027], [6.127, 0.39, 8.592], [6.413, 7.26, 10.125], [5.212, 5.526, 15.45], [9.416, 6.224, 5.669], [9.2, 7.764, 6.164], [9.677, 3.472, 10.34], [4.423, 4.083, 15.578], [7.566, 0.214, 15.106], [0.652, 8.371, 11.784], [1.681, 8.517, 10.455], [8.571, 9.499, 9.118], [10.389, 3.931, 8.966], [7.609, 7.799, 11.05], [8.276, 1.532, 9.495], [5.271, 3.439, 10.58], [5.274, 8.074, 10.994], [7.461, 2.576, 11.722], [9.216, 4.729, 6.323], [3.746, 9.859, 6.79], [6.428, 7.874, 8.65], [5.076, 3.48, 6.161], [2.205, 9.547, 6.249], [0.645, 10.102, 6.093], [0.906, 2.618, 6.424], [0.977, 9.071, 9.061], [0.717, 1.18, 5.621], [3.85, 5.089, 9.0], [3.995, 2.358, 6.69], [5.842, 6.102, 6.729], [2.51, 2.918, 6.298], [4.596, 0.791, 9.073], [4.386, 0.887, 10.661], [0.59, 2.769, 8.044], [10.373, 3.712, 5.747], [2.758, 9.503, 11.126], [10.183, 8.895, 5.398], [2.902, 4.995, 11.416], [5.054, 9.799, 12.657], [10.03, 8.596, 14.222], [9.511, 4.564, 22.434], [2.458, 0.119, 18.525], [0.737, 4.269, 19.026], [2.401, 5.424, 18.576], [0.762, 0.43, 22.727], [6.01, 8.338, 23.824], [2.506, 3.091, 23.826], [6.01, 9.812, 22.435], [7.426, 3.339, 20.264], [9.103, 2.244, 20.271], [6.01, 1.839, 22.241], [0.621, 0.464, 20.375], [4.174, 0.822, 20.62], [4.258, 1.795, 24.199], [0.76, 1.8, 24.199], [7.41, 2.269, 16.936], [6.164, 5.147, 20.088], [9.51, 3.093, 23.826], [2.512, 9.814, 22.44], [9.615, 6.974, 20.014], [6.007, 3.09, 23.826], [9.543, 5.986, 15.984], [0.76, 7.048, 24.2], [9.513, 8.342, 23.828], [4.021, 0.397, 17.278], [2.511, 1.842, 22.241], [1.04, 8.149, 20.002], [4.26, 0.428, 22.726], [4.258, 5.676, 22.719], [5.856, 1.832, 20.054], [6.013, 7.088, 22.237], [4.309, 5.968, 20.605], [7.756, 1.795, 24.197], [0.632, 9.59, 18.761], [5.21, 1.101, 15.534], [2.295, 1.633, 20.071], [7.761, 7.045, 24.193], [0.76, 5.681, 22.723], [2.566, 7.602, 16.17], [0.756, 4.242, 24.253], [2.181, 2.827, 18.429], [0.718, 3.027, 20.558], [6.278, 4.752, 18.176], [4.259, 4.236, 24.247], [0.264, 4.924, 14.797], [0.782, 5.744, 20.58], [9.516, 1.844, 22.242], [2.511, 8.34, 23.826], [5.45, 9.783, 18.273], [4.798, 3.537, 20.074], [-0.05, 1.056, 14.672], [7.73, 0.785, 20.465], [7.758, 4.237, 24.248], [9.603, 3.07, 18.554], [9.513, 9.814, 22.439], [7.947, 5.959, 20.631], [6.176, 7.221, 19.141], [6.009, 4.562, 22.434], [2.618, 6.811, 19.99], [1.93, 5.837, 15.671], [4.262, 7.043, 24.193], [2.509, 7.091, 22.239], [9.521, 7.094, 22.24], [9.345, 8.519, 18.644], [7.759, 5.676, 22.722], [0.988, 8.488, 16.96], [2.507, 4.564, 22.438], [7.76, 0.426, 22.726], [4.262, 9.485, 24.251], [7.759, 9.486, 24.252], [0.762, 9.49, 24.256], [3.532, 2.381, 14.211], [7.074, 2.688, 14.423], [9.033, 4.275, 14.029], [4.097, 9.056, 16.19], [4.681, 6.355, 16.8], [4.727, 6.528, 14.295], [3.535, 7.839, 18.425], [4.889, 1.884, 18.172], [9.619, 1.19, 11.804], [-0.072, 0.629, 17.38], [3.045, 0.846, 13.062], [6.839, 5.151, 15.357], [5.77, 9.349, 14.703], [9.243, 7.998, 16.372], [2.923, 5.703, 13.328], [8.917, 10.352, 13.249], [6.743, 8.09, 16.51], [5.397, 8.015, 17.817], [0.676, 1.63, 16.128], [8.231, 4.292, 17.3], [4.082, 4.027, 17.914], [0.2, 3.358, 16.276], [7.248, 8.846, 13.252], [9.707, 5.66, 18.562]]}, "run_times": ["melt and quench of 2 cells with the learned potential PET-MAD, 64 runs (167 atoms): 2,083 to 6,681 s each on 4 vCPUs (AMD EPYC, Intel Xeon).", "r²SCAN relaxation, 128 runs (167 atoms): 107 to 625 s each on 16 vCPUs (AMD EPYC, Intel Xeon).", "HSE06 single point, 4 runs (167 atoms): 434 to 575 s each on 16 vCPUs (AMD EPYC)."]}